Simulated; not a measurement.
{"formula": "Sm2S3", "space_group": "Pnma", "property": "effective masses", "method": {"name": "r²SCAN without spin–orbit coupling or phonons, as the bare bands' conductivity masses, averaged over each edge's carriers at 300 K", "program": "Our DFT code and BoltzTraP2 26.3.1", "known_error": "We have no test with 4f electrons in the core, and in our tests against HSE06 with spin–orbit coupling, r²SCAN's mean masses were 8% off for the electrons of 12 semiconductors and 13% off for the holes of nine, which were mostly too light."}, "notes": ["A carrier's mass is the harmonic mean over directions.", "The distance to the next band is the least at one k-point, among the states within 0.1 eV of the edge.", "Real 4f levels, which are left out, can lie within the gap, and then take the place of a band edge.", "The remaining notes are on the crystal's structure and ground state.", "Sm is calculated as trivalent, with its 4f electrons held in the core, so their moment and levels are left out. Its PAW file is pslibrary's, regenerated with an added f projector that was set by agreement with VASP.", "Sm's empty 4f level may really lie below the conduction band, and narrow the gap."], "caution": "The crystal's structure or ground state is in some doubt; see the notes after the results.", "values": {"electron_mass_mₑ": 0.4, "electron_masses_by_direction_mₑ": {"along c": 0.39, "along b": 0.39, "along a": 0.42}, "electron_density_of_states_mass_mₑ": 0.39, "effective_density_of_conduction_states_at_300_K_per_cm3": 6.2e+18, "conduction_bottom_at": "Γ", "distance_to_the_next_conduction_band_eV": 0.61, "hole_mass_mₑ": 0.85, "hole_masses_by_direction_mₑ": {"along a": 0.67, "along c": 0.83, "along b": 1.2}, "hole_density_of_states_mass_mₑ": 2.7, "effective_density_of_valence_states_at_300_K_per_cm3": 1.1e+20, "valence_top_at": "Γ", "distance_to_the_next_valence_band_eV": 0.0}, "structure": {"cell": {"a": 7.426, "b": 3.986, "c": 15.479}, "sites": [["Sm", "4c", 0.143, 0.25, 0.2043], ["Sm", "4c", 0.2652, 0.25, 0.9565], ["S", "4c", 0.0099, 0.25, 0.3916], ["S", "4c", 0.1482, 0.25, 0.7813], ["S", "4c", 0.3749, 0.25, 0.5675]], "relaxed_in": "r²SCAN", "starting_structure": "a calculated one from the Materials Project"}, "ground_state": {"method": "r²SCAN", "program": "our DFT code", "energy_above_hull_meV_per_atom": 0, "magnetic_order_without_4f_moments": "none"}, "notes_on_the_results": {"notes": ["Two bands meet at the valence top.", "The remaining notes are on the crystal's structure and ground state.", "Learned potentials relaxed some other structures of this formula and put them higher, and DFT didn't calculate them, so one may still be lower.", "At its size, the gap in r²SCAN is typically 20 to 40% too narrow, by our tests, and can be under half the real one."]}, "run_times": {"this_property": ["Our DFT code, r²SCAN single point with band energies, 6 runs (20 atoms, 24 k-points): from 11 s (bands at 32 k-points) to 34 s (bands at 320 k-points) on 16 vCPUs (AMD EPYC), summing to 2.2 min.", "BoltzTraP2, band interpolation and Boltzmann transport (20 atoms, 8 bands, 622 irreducible k-points): 12 s on 4 vCPUs (AMD EPYC).", "Together these used 36 vCPU-minutes."]}}